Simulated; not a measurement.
{"formula": "CrRh5Cu2", "space_group": "I4/mmm", "property": "magnetocrystalline anisotropy and orbital moments", "method": {"name": "r²SCAN with spin–orbit coupling, in the projected form, by second variation, summed by tetrahedra", "program": "dft", "known_error": "On 20 ferromagnetic metals in our tests, given their measured structures and orders, it had the measured easy direction for 16 and the anisotropy constant within a factor of two for 10, but another order can reverse its sign. r²SCAN has no unique form for spins that can tilt. On 60 random magnets with small cells, in the DFT code but with smearing, older PAW data and coarser k-meshes, the spin–orbit part in its multicollinear form, which we trust less, differed from the projected form's by a median of 21%, and had the other sign for 6. In the projected form, second variation came within 10% of self-consistent runs for 56 of the 58 of those that had both."}, "notes": ["The anisotropy is for 0 K, and includes the dipolar energy. We haven't tested the orbital moments against measurements.", "An element's sites are numbered as they come in the structure.", "The remaining notes are on the crystal's structure and ground state.", "r²SCAN puts the magnetic metals Cr, Fe and Co too low in energy beside many of their compounds, so one that has been made can seem unstable, most of all where that element is among its competing phases.", "r²SCAN can give a metal moments that are too large, or that the real one lacks, and can choose the wrong order."], "values": {"anisotropy_constant_MJ_per_m3": -0.15, "anisotropy_energy_meV_per_magnetic_atom": -0.099, "easy_plane_at_right_angles_to": "c", "direction_is_clear_of_the_k_point_error": true, "spin_magnetisation_T": 0.15, "orbital_moments_μB": {"spins along c": {"Cr": 0.011, "Rh1": 0.035, "Rh2": 0.033}, "spins along a": {"Cr": 0.018, "Rh1": 0.027, "Rh2": 0.038}}}, "structure": {"cell": {"a": 3.801, "c": 14.543}, "sites": [["Cr", "2a", 0, 0, 0], ["Rh", "2b", 0, 0, 0.5], ["Rh", "8g", 0, 0.5, 0.126], ["Cu", "4e", 0, 0, 0.2503]], "relaxed_in": "r²SCAN", "starting_structure": "a calculated one from the Alexandria database"}, "ground_state": {"method": "r²SCAN", "program": "dft", "energy_above_hull_meV_per_atom": 38, "magnetic_order": "ferromagnetic"}, "notes_on_the_results": {"notes": ["Spin–orbit coupling is added to the collinear state by second variation. In r²SCAN the spin moments within atomic spheres are Cr 2.56, Rh1 −0.27, Rh2 −0.28, Cu −0.04 μB.", "The spins lie in the plane at right angles to c. Along c they cost 0.099 meV per magnetic atom more, so K = −0.151 MJ/m³, to within about 0.041 from the k-points and how they are summed.", "In meV per magnetic atom, the energy along a less that along c is made of −0.104 from spin–orbit coupling in second variation with smearing, +0.027 from removing the smearing and −0.022 from the dipolar fields between the atoms (without a sample's shape). Half the change in each element's spin–orbit energy is Cr +0.018, Rh −0.134, Cu +0.014. That splits what two elements cause together equally between them, and would add up to the first part if second order were exact.", "Orbital moments are means over a site's atoms, projected on orthogonalised (Löwdin) atomic orbitals, in second variation, and positive where parallel to the atom's spin.", "The anisotropy field 2|K|/M would be 2.61 T, but no field, magnetic hardness or energy product is given as a value where μ₀M is under 0.2 T.", "The dipolar part is summed over the spin density of the run without spin–orbit coupling. It leaves out each atom's field on itself, taking an atom to be all the points that lie nearest to it.", "In its projected form, r²SCAN sees the spin density only along the direction that is being tested, so a tilt of the spins away from that direction has no exchange field.", "The finest k-mesh has 4,096 points. The directions' energies are summed on it by tetrahedra, which have no smearing but converge more slowly with the k-mesh. The density, the spin and orbital moments and the elements' shares have a Gaussian smearing of 0.1 eV. The PAW data and the cutoff, of 528 eV, are the defaults of the DFT code."]}, "run_times": {"this_property": ["r²SCAN single point (8 atoms, 512 k-points, spin-polarised): 44 s on 4 vCPUs (Intel Xeon).", "NumPy and SciPy, dipolar sum over the spin density: 6 s on 4 vCPUs (Intel Xeon).", "r²SCAN single point with force-theorem magnetic anisotropy, continued from the converged state, 2 runs (8 atoms, 512 k-points, spin-polarised): 2.1 min and 6.7 min (4,096-point k-mesh for the non-self-consistent bands) on 4 vCPUs (Intel Xeon).", "Together these used 38 vCPU-minutes."]}}